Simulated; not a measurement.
{"title": "A matched pair for the selective deposition of Ru: Ru(dmpd)₂, with aniline as the inhibitor, on Cu(111) and on SiOCH", "precursor": "Ru(dmpd)₂ [bis(2,4-dimethylpentadienyl)ruthenium]", "inhibitor": "aniline", "co-reactant": "H₂ [hydrogen]", "series": ["Selective deposition: each precursor, after aniline, on two surfaces. The first is bare Cu(111), and the second is methylated amorphous SiO₂ (a model of SiOCH), with 2.8 Si–CH₃ and 1.4 OH per nm²", "Selective deposition: Ru(dmpd)₂ [bis(2,4-dimethylpentadienyl)ruthenium], after each inhibitor, on two surfaces. The first is bare Cu(111), and the second is methylated amorphous SiO₂ (a model of SiOCH), with 2.8 Si–CH₃ and 1.4 OH per nm²"], "method": "Plane-wave PAW DFT, on periodic slabs. Learned potentials quenched any glass and proposed the poses and paths, and r²SCAN+rVV10 refined the lowest, so it gives the structures, bond lengths and charges. The other functionals' energies are single points on those structures, with hybrids only where the slab has a gap. A lower pose or path may exist, and only a few sorts of first reaction were searched. On a layer those were up to three sorts at what is left of the surface, and one attack on the inhibitor.", "known_errors": "Such calculations failed our test of whether they predict a measured selectivity. A kinetic rule, which we fixed beforehand, turned their energies into a call of growth on one surface, on the other, or with no selectivity. It was right for 22 of 50 published cases (44%), where always saying “no selectivity” is right for 25. Of the 25 selective cases it got 6 and had 3 backwards, and it called 9 of the other 25 selective. Where all the functionals agreed it was right for 19 of 38. On 24 further cases it got 11, as does that same guess. This tests the slabs, the energies and that rule together, and says nothing of any one energy's accuracy. The simpler comparisons of rates that are given here weren't tested themselves, and neither they nor the methods' agreement should be read as a forecast of whether or where a film grows. Each surface is one small, ideal patch, which is taken to stay as it is. A rate is that of the most reactive site that was found, however scarce, so a face with few such sites can seem as reactive as one with many. Steps, grain boundaries, dirt, later reactions, the precursor's decomposition in the gas and the growth of nuclei are left out, so a ratio of first steps' rates isn't a film's selectivity. This method's transition states missed our check against measurements: r²SCAN+rVV10 put 18 of 19, mostly of small molecules on silicon and metals, lower against the gas than experiments do, and was off by 0.38 eV on average (76% of their mean size, or 3.7 decades in a rate at 250 °C), and rev-vdW-DF2 by 0.30 eV (59%). A second check judged r²SCAN+rVV10's mean errors by pass marks that we fixed beforehand. Its measurements are mostly of small molecules, and its desorptions mostly of weakly bound ones, near 200 K. The 55 free-energy barriers to desorption from metals were 22% off, mostly too high, which passes, but is no better than guessing one value for all (rev-vdW-DF2 was 30% off, mostly too low, and misses). Without Au and Ag r²SCAN+rVV10's error is 32%, which would miss. The 31 on bare oxides and graphite were 18% off, which passes (rev-vdW-DF2 was 29% off, and misses). The 20 prefactors of desorption were 1.5 decades off, mostly too high, which only just passes, but is no better than guessing one value for all. The 16 free-energy barriers to a first reaction on metals were 26% off, mostly too low, which misses (rev-vdW-DF2 was 26% off, mostly too low, and misses). The 14 free-energy barriers to a layer's decomposition on metals were 51% off, mostly too high, which misses, and is no better than guessing one value for all (rev-vdW-DF2 was 50% off, and misses). The worst was four times too high, in a perfect layer that left its fragments no free site, and 3 more layers gave no value. The 10 chances that a precursor reacts at a collision were 4.2 decades off, too high in 8, which misses, and is no better than guessing one value for all (rev-vdW-DF2 was 4.0 decades off, too high in 8, and misses). About half of those references are our estimates from the dose that saturates a face, whereas the calculation is for its best site. The 12 chances that H₂ or CH₄ reacts at a collision with a metal were 1.6 decades off, too high in 12, which passes (rev-vdW-DF2 was 1.0 decades off, too high in 10, and passes). The 43 full layers' densities were 27% off, which misses. On metals the outcome was right for 42 of 43 molecules that react on heating, and 18 of 27 that leave whole, which misses. Another 5 of its slowest cases hadn't ended. No rate was checked for a precursor of Mo, Ru or Hf, on a native oxide, or for any precursor on a layer. The SiOCH slab may not be in its lowest form. ", "definitions": "Energies are electronic ones, in eV, with no zero-point term. A binding energy, a top and a reaction energy count from the surface and the molecule apart, and are negative where they lie lower. A reaction's top is its highest saddle, or what stands in for one, and its products may lie higher still. Its barrier is that top above the whole molecule's bound state, as it's given. No barrier was searched between that state and the gas or a path's start, so the desorption barrier is taken as the binding's size. A reaction's values are those of the site where its path was followed, and its product may lie lower at another. A table of the fastest reaction's rates takes each method's own fastest at each temperature. But on a layer each reaction's way in from the gas was followed too, and gives the top where it's the harder step. A layer's loss counts from the intact layer, with any co-reactant apart. It's that of one of the better-held molecules, so a weaker one may go sooner, and the last ones later. A method that has no value for it is given r²SCAN+rVV10's in the fates. Those and the uptakes are a freshly dosed layer's, before any co-reactant. A star marks what is bound to the surface, and ·H a molecule or ligand that has taken up a hydrogen.", "rates": {"about": "Rates are by transition-state theory, from each named method's energies on r²SCAN+rVV10's structures, with a value for each temperature. The spread is the range of the methods' logarithms. rev-vdW-DF2 and optB88-vdW are close kin, so their agreement shows little. Gases are ideal, with their translation, rigid rotation, symmetry number and spin. Calculated vibrations are r²SCAN+rVV10's harmonic ones, of the whole molecule and of the surface's light atoms that it engages. A small imaginary one counts as real, and any under 50 cm⁻¹ is raised to that. Estimated vibrations come from a rule of ours, which turns a gas's rigid motions into soft vibrations and is fitted to calculated ones, so their prefactors are only typical ones. On 919 calculated states, most of them outside that fit, it misses the free energy's thermal part by 12% on average (about 13-fold in a rate at 280 °C), and by far more with bulky ligands, so it's shifted to match a like calculated state where there is one. For a bulky precursor that is bonded or reacting on an insulator's layer, that shift instead comes from fits of ours to how tightly its structure is held, made on about 4,000 calculated states. With each face left out in turn, they miss those states' thermal part by 5% on average (about threefold in a rate at 250 °C). They're less sure in the most crowded states, and at a top that is no saddle. On a conductor's layer the same fits are used, and are less sure, since they were made on insulators. They're corrected there by half of their mean miss on the clean face, for that precursor or else for others. Every site is taken to cover 0.2 nm², to match the calculated one, to ignore its neighbours and to trap each molecule that strikes it while it's empty. Desorption follows from that by detailed balance. “At once” marks a constant over kT/h, about 10¹³ s⁻¹, where this theory fails and no spread is given. A reaction's rate is how fast an unreacted site is converted for good, if that were its only reaction. A product can fall back until its by-product leaves, or until a further step uses it up, which is assumed to take a second. Only the time that a site spends unreacted is counted, so a rate can exceed that step's. A layer's group that leaves as a molecule counts as lost only once it's in the gas. An H atom that splits off an arriving molecule on a metal is assumed not to return. The rate includes the wait for a molecule, so it can't exceed the collisions, and methods that all reach that limit may still differ on the barrier. Tunnelling, other conformers and a weakly bound molecule's free gliding are left out, so the spread isn't the whole error. These are single steps on an ideal face, and not rates of growth.", "celsius": [150, 250, 350], "pressures_Pa": {"precursor": 10, "inhibitor": 100, "co-reactant": 100}}, "surfaces": {"Cu(111)": {"is": "bare Cu(111)", "work_function_eV": {"r²SCAN+rVV10": 4.94}}, "SiOCH": {"is": "methylated amorphous SiO₂ (a model of SiOCH), with 2.8 Si–CH₃ and 1.4 OH per nm²", "note": "This is one patch of 1.5 nm² of one glass, whose sites differ from each other and from other patches'. It has strained small rings, and hollows about 5 Å deep. Its methyls are all on top, where a real low-k film also has them inside, and often pores.", "slab's_band_edges_from_the_vacuum_eV": {"r²SCAN+rVV10": {"highest_filled": -7.73, "lowest_empty": -1.43}, "HSE06-D3(BJ)": {"highest_filled": -8.57, "lowest_empty": -1.24}}}}, "precursor_on_the_clean_surfaces": {"Cu(111)": {"whole_molecule": {"shortest_distances_Å": {"its H to the face's Cu": 2.11}, "bader_charge_of_the_bound_molecule_e": 0.05, "binding_energy_eV": {"r²SCAN+rVV10": -1.17, "rev-vdW-DF2": -0.84, "optB88-vdW": -1.01, "spread": "0.33 eV (28%)"}, "vibrations": "calculated", "desorption": {"log10_prefactor_per_second_at_250_C": 17.1, "log10_rate_constant_per_second": {"r²SCAN+rVV10": [4.0, 6.5, 8.2], "rev-vdW-DF2": [7.8, 9.6, 10.8], "optB88-vdW": [5.8, 8.0, 9.5], "spread": [3.8, 3.1, 2.6]}}}, "fastest_reaction_by_r²SCAN+rVV10_at_250_C": {"equation": "Ru(dmpd)₂ → C₁₄H₂₁Ru* + H*, by C–H scission", "doubts": ["Some of these results are doubtful; see the notes after them."], "sort": "scission of one of its C–H bonds", "lengths_at_its_top_Å": {"C–H, parting": 1.71}, "bader_charge_of_the_gas's_atoms_at_its_end_e": -0.59, "reaction_energy_eV": {"r²SCAN+rVV10": -0.69, "rev-vdW-DF2": -0.13, "optB88-vdW": -0.17, "spread": "0.56 eV (81%)"}, "vibrations": "calculated", "log10_prefactor_per_second_at_250_C": 12.6, "notes_on_the_results": {"doubts": ["By r²SCAN+rVV10 at 250 °C its H could return within a second, so its rate holds only if that H is carried off."]}}, "other_reactions": [{"equation": "Ru(dmpd)₂ → Ru(dmpd)* + dmpd*", "doubts": ["Some of these results are doubtful; see the notes after them."], "r²SCAN+rVV10": {"reaction_energy_eV": -1.3}, "notes_on_the_results": {"doubts": ["Its top is a constrained structure, and no saddle.", "On its path the molecule comes near its periodic image, so the values include that contact."]}}]}}, "inhibitor_on_the_clean_surfaces": {"Cu(111)": {"cell": "0.88 nm², 64 atoms before the gas, 4×4 k-points and 510 eV", "whole_molecule": {"shortest_distances_Å": {"its N to the face's Cu": 2.21}, "bader_charge_of_the_bound_molecule_e": 0.06, "binding_energy_eV": {"r²SCAN+rVV10": -1.18, "rev-vdW-DF2": -0.86, "optB88-vdW": -0.96, "spread": "0.32 eV (27%)"}, "vibrations": "calculated", "desorption": {"log10_prefactor_per_second_at_250_C": 17.2, "log10_rate_constant_per_second": {"r²SCAN+rVV10": [4.3, 6.8, 8.4], "rev-vdW-DF2": [8.1, 9.8, 11.0], "optB88-vdW": [6.9, 8.9, 10.2], "spread": [3.8, 3.0, 2.6]}}}, "fastest_reaction_by_r²SCAN+rVV10_at_250_C": {"equation": "aniline → NHPh* + H*, by N–H scission", "doubts": ["Some of these results are doubtful; see the notes after them."], "sort": "scission of its N–H bond", "lengths_at_its_top_Å": {"N–H, parting": 1.62}, "bader_charge_of_the_gas's_atoms_at_its_end_e": -0.78, "vibrations": "calculated", "log10_prefactor_per_second_at_250_C": 12.5, "notes_on_the_results": {"doubts": ["By r²SCAN+rVV10 at 250 °C its H could return within a second, so its rate holds only if that H is carried off.", "Its reaction energy is that of a lower form of the product, to which no way was calculated."]}}, "other_reactions": [{"equation": "aniline → C₆H₆N* + H*, by C–H scission"}]}, "SiOCH": {"cell": "1.45 nm², 109 atoms before the gas, 1×1 k-points and 540 eV", "whole_molecule": {"shortest_distances_Å": {"its N to the face's H": 1.87, "its H to the face's O": 2.24}, "bader_charge_of_the_bound_molecule_e": 0.06, "binding_energy_eV": {"r²SCAN+rVV10": -0.93, "rev-vdW-DF2": -0.91, "optB88-vdW": -1.13, "HSE06-D3(BJ)": -1.05, "ωB97M-V": -0.98, "spread": "0.22 eV (24%)"}, "vibrations": "calculated", "desorption": {"log10_prefactor_per_second_at_250_C": 17.6, "log10_rate_constant_per_second": {"r²SCAN+rVV10": [7.8, 9.7, 10.9], "rev-vdW-DF2": [8.1, 9.9, 11.1], "optB88-vdW": [5.4, 7.8, 9.3], "HSE06-D3(BJ)": [6.3, 8.5, 9.9], "ωB97M-V": [7.2, 9.2, 10.5], "spread": [2.7, 2.1, 1.8]}}}, "fastest_reaction_by_r²SCAN+rVV10_at_250_C": {"equation": "aniline → NHPh* + H*, by N–H scission, opening one of the face's Si–O bonds", "doubts": ["Some of these results are doubtful; see the notes after them."], "sort": "scission of its N–H bond", "lengths_at_its_top_Å": {"N–H, parting": 1.48, "O–Si, parting": 1.95, "H–O, forming": 1.08, "N–Si, forming": 1.84}, "bader_charge_of_the_gas's_atoms_at_its_end_e": -0.11, "vibrations": "calculated", "log10_prefactor_per_second_at_250_C": 12.2, "notes_on_the_results": {"doubts": ["By r²SCAN+rVV10 at 250 °C its product mostly falls back, so its rate rests on the assumed further step, and would be higher if that is quicker."]}}, "other_reactions": [{"equation": "OH* + aniline → NHPh* + H₂O", "r²SCAN+rVV10": {"reaction_energy_with_the_by_product_in_the_gas_eV": 0.24}}]}}, "inhibitor_layers": {"Cu(111)": {"form": "a layer of C₆H₆N from aniline, held by N–Cu bonds (aniline → C₆H₆N* + ½ H₂)", "height_Å": 6.4, "bonds_to_the_face": {"N–Cu": {"for_each_molecule": 2.0, "mean_Å": 2.04}}, "share_of_the_face_hidden_from_above": 1.0, "widest_opening_from_above_Å": 0.1, "widest_opening_with_one_missing_Å": 1.8, "energy_of_adding_the_first_eV": {"r²SCAN+rVV10": -0.46, "rev-vdW-DF2": -0.1, "optB88-vdW": -0.18, "spread": "0.36 eV (78%)"}, "notes_on_the_results": {"doubts": ["At 200 °C, with the inhibitor at 100 Pa and what it gives off at 0.1 Pa, this layer's free energy is about 1.2 eV a cell above that of the clean face, by r²SCAN+rVV10 and a lone molecule's thermal terms. So it would fill only with more of the inhibitor, or less of that gas."]}}, "SiOCH": {"form": "a layer of C₆H₆N and H from aniline, held by N–Si bonds, in which each molecule has opened one of the face's own bonds (aniline → C₆H₆N* + H*)", "doubts": ["Some of these results are doubtful; see the notes after them."], "height_Å": 5.3, "bonds_to_the_face": {"N–Si": {"for_each_molecule": 1.0, "mean_Å": 1.73}}, "hydrogen_bonds": {"the face's O–H to its N": {"for_each_molecule": 0.2, "mean_Å": 1.81}}, "share_of_the_face_hidden_from_above": 0.88, "widest_opening_from_above_Å": 2.2, "widest_opening_with_one_missing_Å": 3.1, "face's_protons_left_in_the_cell": {"O–H": 8}, "energy_of_adding_the_first_eV": {"r²SCAN+rVV10": -0.95, "rev-vdW-DF2": -0.88, "optB88-vdW": -1.04, "HSE06-D3(BJ)": -1.04, "ωB97M-V": -0.98, "spread": "0.16 eV (17%)"}, "notes_on_the_results": {"doubts": ["By r²SCAN+rVV10 this form wouldn't be taken up in 100 s at 100 Pa and then stay for a second, between 100 and 300 °C, so the layer may not form.", "Its first molecule's energy is -0.95 eV in r²SCAN+rVV10, where the separate calculation of its reactions on the clean face gave -0.54, at another site or in another pose or cell.", "The layer with a hole lies 0.5 eV above the best packing of as many molecules, and one of its face's atoms is 3.3 Å from its place on the clean face. So the hole may be more reactive than a site that was never filled."]}}}, "precursor_on_a_full_layer": {"Cu(111)": {"note": "These take the layer as given, though r²SCAN+rVV10 doesn't show it to stay at 350 °C.", "whole_molecule": {"shortest_distances_Å": {"its C to an inhibitor's H": 2.77}, "height_of_its_Ru_above_the_undisturbed_layer's_highest_heavy_atom_Å": 4.6, "bader_charge_of_the_bound_molecule_e": 0.01, "binding_energy_eV": {"r²SCAN+rVV10": -0.52, "rev-vdW-DF2": -0.46, "optB88-vdW": -0.67, "spread": "0.21 eV (40%)"}, "vibrations": "estimated", "desorption": {"log10_rate_constant_per_second": {"r²SCAN+rVV10": ["at once", "at once", "at once"], "rev-vdW-DF2": ["at once", "at once", "at once"], "optB88-vdW": [12.3, "at once", "at once"]}}}}, "SiOCH": "It wasn't calculated, since this layer isn't shown to stay at any of these temperatures, by any of the methods."}, "precursor_on_a_layer_with_one_molecule_missing": {"Cu(111)": {"note": "These take the layer as given, though r²SCAN+rVV10 doesn't show it to stay at 350 °C.", "whole_molecule": {"shortest_distances_Å": {"its C to an inhibitor's H": 2.51}, "height_of_its_Ru_above_the_undisturbed_layer's_highest_heavy_atom_Å": 3.6, "bader_charge_of_the_bound_molecule_e": 0.01, "binding_energy_eV": {"r²SCAN+rVV10": -0.58, "rev-vdW-DF2": -0.52, "optB88-vdW": -0.76, "spread": "0.24 eV (41%)"}, "vibrations": "estimated", "desorption": {"log10_rate_constant_per_second": {"r²SCAN+rVV10": ["at once", "at once", "at once"], "rev-vdW-DF2": ["at once", "at once", "at once"], "optB88-vdW": [11.2, 12.7, "at once"]}}}, "other_reactions": [{"equation": "Ru(dmpd)₂ → C₁₄H₂₁Ru* + H*, by C–H scission", "doubts": ["Some of these results are doubtful; see the notes after them."], "r²SCAN+rVV10": {"reaction_energy_eV": 0.85}, "notes_on_the_results": {"doubts": ["Its product has a RuC₁₄H₂₁ with no bond to the face or the layer. Whether that would stay wasn't calculated."]}}]}, "SiOCH": "It wasn't calculated, since this layer isn't shown to stay at any of these temperatures, by any of the methods."}, "comparison": {"about": "These are calculated steps on ideal slabs, and no forecast of whether or where a film grows, even where the methods agree. A rule that we built on such steps called 22 of 50 published cases of selective deposition rightly (44%), where always saying “no selectivity” gets 25. What follows comes from the same states as the rates above. The precursor's uptake is how often an empty site gains it for at least a second. Where the bound molecule stays that long, every collision is assumed to count, less any that a calculated saddle before that state turns back. Otherwise it's the collisions times the chance of its likeliest reaction that leaves its central atom there. It has a range where a product can fall back or carry that atom off, or where the whole molecule, if it ignored its neighbours, would fill most sites but leaves within a second, as the further step that uses that state up takes a second or no time. Where r²SCAN+rVV10 has a by-product leave within that second, its calculated exit is the further step, and gives no range. By our own criterion the inhibitor stays where a lone molecule takes the layer's form within 100 s at 100 Pa, and then can't return to the gas within a second. A form that loses an H to a metal, or an acidic one to a bare metallic nitride's N or a metal's adsorbed O (whose hop to the metal is assumed), stays instead unless it's over 0.2 eV uphill in free energy, with that H adsorbed or gone as H₂ at 0.1 Pa, and always where we lack the H's energy. The layer is then taken to be complete, unless heat removes one of its molecules, or takes one over the top of a scission on a metal (other than a β hydrogen's), within a second, which may only thin it, and the precursor then has no rate. Nor has it where a form that wouldn't last crosses such a top, or loses one of two fragments other than H, sooner than it returns to the gas. Otherwise, where no form stays the surface is taken to be clean, though a few molecules may still break there, and where only another form does, whose layer wasn't calculated, the precursor has no rate. A layer is full by our own cut-off on what a further molecule gains, and a missing molecule's site is as it was before the inhibitor came. Further bonds, cross-links and reactions of a molecule's leftover ligands are left out, and only a few sorts of loss were searched. A form that has given off a by-product is assumed not to return, though on a hydroxylated oxide it might, by taking a neighbouring OH's proton.", "the_inhibitor's_fate": {"Cu(111)": {"note": "These leave out its decomposition, which has no calculated rate.", "r²SCAN+rVV10": ["stays but may not fill its layer", "stays only if its by-product can't return", "doesn't stay"], "rev-vdW-DF2": ["doesn't stay", "doesn't stay", "doesn't stay"], "optB88-vdW": ["doesn't stay", "doesn't stay", "doesn't stay"]}, "SiOCH": {"r²SCAN+rVV10": ["doesn't stay by the paths that were found", "doesn't stay by the paths that were found", "doesn't stay"], "rev-vdW-DF2": ["doesn't stay by the paths that were found", "doesn't stay by the paths that were found", "doesn't stay"], "optB88-vdW": ["doesn't stay by the paths that were found", "doesn't stay by the paths that were found", "doesn't stay"], "HSE06-D3(BJ)": ["doesn't stay by the paths that were found", "doesn't stay by the paths that were found", "doesn't stay"], "ωB97M-V": ["doesn't stay by the paths that were found", "doesn't stay by the paths that were found", "doesn't stay"]}}, "log10_of_the_precursor's_uptake_on_Cu(111)_over_that_on_SiOCH": {"without the inhibitor": {"r²SCAN+rVV10": ["7.2 to 10.8", 5.7, 4.8], "rev-vdW-DF2": [3.0, 2.4, 2.0], "optB88-vdW": [-0.2, -0.3, -0.2], "spread": [11.0, 6.0, 5.0]}}, "at_250_C": {"the inhibitor": "By r²SCAN+rVV10, on Cu(111) the inhibitor stays only if its by-product can't return, and on SiOCH it doesn't stay by the paths that were found. On Cu(111) the layer's form lasts only if the H that it loses is carried off. On Cu(111) the full layer's free energy is about 1.7 eV a cell above that of the clean face, with its by-product at 0.1 Pa, so it may not fill. On Cu(111) no rate is given for the layer's loss by heat or H₂. By rev-vdW-DF2 and optB88-vdW, on Cu(111) it doesn't stay.", "without the inhibitor": "By r²SCAN+rVV10, on Cu(111) the precursor is taken up by reacting (Ru(dmpd)₂ → C₁₄H₂₁Ru* + H*, by C–H scission), at about 10^0 s⁻¹. On Cu(111) that holds only if the H that it loses doesn't return, which is unlikely unless it reacts further, as the step is uphill in free energy even with that H gone as H₂. On SiOCH the precursor is taken up by reacting (O–H* + Ru(dmpd)₂ → O–Ru(dmpd)* + Hdmpd), at about 10^-5 s⁻¹. On SiOCH that reaction may have an easier way than the one that is given, so the rate may be too low. Its calculated uptake is at least tenfold faster on Cu(111) by r²SCAN+rVV10 and rev-vdW-DF2, but within tenfold on the two by optB88-vdW."}}, "run_times": {"about": "Measured hours of all the calculations that this pair draws on, most of which other records share. A card is a GPU.", "programs": ["dft", "dft", "PET-MAD-S 1.6.0", "dft-python", "simple-dftd3 1.7"], "r²SCAN+rVV10": {"core_hours": 2664.71, "card_hours": 0.41}, "rev-vdW-DF2": {"core_hours": 317.04}, "optB88-vdW": {"core_hours": 355.0}, "HSE06-D3(BJ)": {"core_hours": 9.1, "card_hours": 0.08}, "ωB97M-V": {"core_hours": 106.88, "card_hours": 0.16}, "searches, and other runs": {"core_hours": 901.99, "card_hours": 0.26}}}